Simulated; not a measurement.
{"series": "Hg in place of Zn at the dislocations of ZnS", "what_changes": "the dislocation", "about": "These values are gathered from the members' own records, and the series may have further members that aren't given here. A pair of members is compared in the methods that have both. The methods disagree on it if two put it in opposite orders, each by more than any stated margin, and it's otherwise too close to tell if one is within that margin. Signs are counted likewise. A percentage is null where the mean size is within the margin. Agreement between methods doesn't show that they're right.", "quantities": [{"quantity": "the binding energy at the best place found, with the Fermi level at mid-gap unless a note says otherwise, in eV (positive for attraction)", "methods_and_checks": ["Plane-wave PAW DFT, on periodic arrays of dislocations 1 to 4 nm apart. r²SCAN relaxed the structures, and the other methods are single points. This kind of calculation missed its small check against measurements. In Si, r²SCAN binds neutral O 44% and neutral B 90% more strongly than measured, and neutral Au 53% more weakly, though measurements average over sites. A weaker check of sites, mostly against images of nitride alloys, passed with 9 of 10: in eight cases in GaN, AlN and diamond (four from one experiment) r²SCAN puts the solute on the observed side of the core, as its size alone would, and in GaN it picks the dislocation that gathers more Al, but not the one that gathers more Mg. Binding energies in other hosts, and the charge levels, are unchecked."], "members": [{"member": "30° Shockley partial (S core)", "r²SCAN": 0.26, "HSE06": 0.24, "dielectric-dependent r²SCAN hybrid": 0.25}, {"member": "30° Shockley partial (Zn core)", "r²SCAN": 0.3, "HSE06": 0.28, "dielectric-dependent r²SCAN hybrid": 0.29}, {"member": "perfect screw dislocation (shuffle set)", "r²SCAN": 0.43, "HSE06": 0.36, "dielectric-dependent r²SCAN hybrid": 0.4}], "agreement": {"margin": 0.03, "all methods": {"on_each_member's_sign": {"agree": 3, "disagree": 0}, "on_each_pair's_order": {"agree": 3, "disagree": 0}}, "HSE06 against r²SCAN": {"on_each_member's_sign": {"agree": 3, "disagree": 0}, "on_each_pair's_order": {"agree": 3, "disagree": 0}, "mean_difference": -0.0367, "mean_absolute_difference_as_percent_of_the_mean_size": 11.1, "mean_absolute_difference_in_changes_between_members_as_percent_of_their_mean_size": 29.4}, "dielectric-dependent r²SCAN hybrid against r²SCAN": {"on_each_member's_sign": {"agree": 3, "disagree": 0}, "on_each_pair's_order": {"agree": 3, "disagree": 0}, "mean_difference": -0.0167, "mean_absolute_difference_as_percent_of_the_mean_size": 5.1, "mean_absolute_difference_in_changes_between_members_as_percent_of_their_mean_size": 11.8}}}]}